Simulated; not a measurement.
{"formula": "In2AlF9", "space_group": "P321", "property": "phonon spectrum", "method": {"name": "harmonic phonons by finite displacements in r²SCAN", "program": "Our DFT code for the forces and phonopy 4.13 for the interpolation, with our own scripts for the force constants and sums", "known_error": "In our tests of r²SCAN, 11 of 136 crystals with a measured structure had an imaginary mode, and in 7 crystals whose lowest mode was at 20i to 73i cm⁻¹, VASP's lay within 9 cm⁻¹ of it."}, "notes": ["The force constants are from frozen waves at 4 distinct wavevectors, on a superlattice that is at least 11 Å across.", "The LO–TO splitting is from Born charges and ε∞ found by perturbation theory in our DFT code with r²SCAN.", "The optical frequencies at Γ are without the shift of the longitudinal modes.", "The zone's boundary is listed only where a wave doubles the cell.", "The dispersion's lines are in the reciprocal axes of the conventional cell, and run from Γ up to the wave that doubles the primitive cell. A point with * is interpolated, which is least sure for the lowest branches, and can make a real mode imaginary. At ζ = 0 the longitudinal modes have their shift for that direction.", "A negative frequency is an imaginary one.", "The remaining notes are on the crystal's structure and ground state.", "The gap of a halide in r²SCAN is typically 25 to 35% too narrow, by our tests."], "caution": "Some of these results are doubtful; see the notes after them.", "structure": {"cell": {"a": 5.542, "c": 6.933}, "sites": [["In", "2d", "1/3", "2/3", 0.3164], ["Al", "1a", 0, 0, 0], ["F", "3f", 0.5434, 0, 0.5], ["F", "6g", 0.1501, 0.3089, 0.1491]], "relaxed_in": "r²SCAN", "starting_structure": "a calculated one, made by putting other elements into a structure from the Materials Project or the Crystallography Open Database and relaxing it with the learned potential PET-OMat"}, "values": {"has_imaginary_modes": true, "most_imaginary_frequency_cm-1": -56, "most_imaginary_at": "A", "highest_frequency_cm-1": 721, "optical_frequencies_at_gamma_cm-1": [33, 49, 49, 65, 68, 68, 162, 162, 176, 186, 186, 188, 201, 201, 217, 230, 230, 238, 283, 283, 294, 413, 413, 425, 480, 480, 508, 508, 590, 598, 598, 673, 687], "highest_longitudinal_frequency_at_gamma_cm-1": 721, "frequencies_at_zone_boundary_cm-1": {"A": [-56, -56, -46, 80, 80, 88, 105, 105, 128, 141, 141, 149, 174, 183, 183, 193, 193, 230, 230, 241, 268, 285, 285, 291, 418, 418, 433, 453, 453, 537, 537, 590, 590, 660, 673, 721], "M": [-54, 74, 83, 98, 98, 110, 119, 132, 134, 145, 147, 162, 163, 182, 187, 197, 201, 206, 230, 237, 241, 266, 287, 291, 424, 427, 442, 454, 517, 535, 548, 589, 593, 635, 659, 696], "L": [42, 45, 60, 75, 92, 93, 113, 119, 141, 150, 152, 176, 178, 183, 191, 196, 203, 210, 229, 235, 236, 269, 272, 294, 419, 428, 449, 483, 506, 530, 571, 592, 595, 599, 663, 690]}, "dispersion_cm-1": {"(ζ, 0, 0)": {"ζ = 0": [0, 0, 0, 33, 49, 50, 65, 68, 74, 162, 163, 176, 186, 188, 200, 201, 217, 220, 230, 238, 253, 283, 284, 294, 413, 422, 425, 480, 481, 508, 509, 590, 598, 673, 687, 699], "ζ = 1/4*": [-35, 50, 59, 69, 80, 86, 94, 110, 117, 148, 166, 167, 176, 188, 190, 197, 198, 204, 228, 238, 255, 275, 287, 290, 420, 426, 436, 465, 487, 525, 542, 580, 595, 665, 668, 697], "ζ = 1/2": [-54, 74, 83, 98, 98, 110, 119, 132, 134, 145, 147, 162, 163, 182, 187, 197, 201, 206, 230, 237, 241, 266, 287, 291, 424, 427, 442, 454, 517, 535, 548, 589, 593, 635, 659, 696]}, "(ζ, ζ, 0)": {"ζ = 0": [0, 0, 0, 33, 49, 50, 65, 68, 74, 162, 163, 176, 186, 188, 200, 201, 217, 220, 230, 238, 253, 283, 284, 294, 413, 422, 425, 480, 481, 508, 509, 590, 598, 673, 687, 699], "ζ = 1/3*": [47, 67, 67, 77, 85, 85, 127, 127, 137, 163, 164, 164, 174, 180, 180, 199, 199, 199, 239, 239, 244, 277, 277, 287, 418, 434, 434, 491, 491, 504, 585, 585, 593, 655, 664, 664], "ζ = 1/2": [-54, 74, 83, 98, 98, 110, 119, 132, 134, 145, 147, 162, 163, 182, 187, 197, 201, 206, 230, 237, 241, 266, 287, 291, 424, 427, 442, 454, 517, 535, 548, 589, 593, 635, 659, 696]}, "(0, 0, ζ)": {"ζ = 0": [0, 0, 0, 33, 49, 49, 65, 68, 68, 162, 162, 176, 186, 186, 201, 201, 217, 230, 230, 238, 250, 283, 283, 294, 413, 413, 431, 480, 480, 508, 508, 598, 598, 661, 673, 721], "ζ = 1/4*": [-39, -31, -28, 53, 54, 69, 83, 86, 92, 159, 165, 171, 175, 183, 190, 193, 205, 225, 233, 240, 260, 284, 285, 293, 414, 416, 432, 459, 470, 519, 531, 593, 596, 661, 673, 721], "ζ = 11/24*": [-56, -55, -46, 79, 80, 87, 103, 105, 124, 142, 143, 152, 174, 181, 185, 191, 195, 229, 230, 241, 268, 285, 285, 292, 418, 419, 433, 452, 455, 536, 538, 590, 591, 660, 673, 721], "ζ = 1/2": [-56, -56, -46, 80, 80, 88, 105, 105, 128, 141, 141, 149, 174, 183, 183, 193, 193, 230, 230, 241, 268, 285, 285, 291, 418, 418, 433, 453, 453, 537, 537, 590, 590, 660, 673, 721]}}, "density_of_states": {"bin_width_cm-1": 40, "percent_of_modes": [2, 7, 10, 9, 16, 10, 6, 5, 0, 0, 7, 4, 4, 4, 6, 1, 5, 2, 0], "percent_imaginary": 1.8}, "mean_frequency_cm-1": null, "zero_point_energy_meV_per_atom": null, "vibrational_entropy_J_per_K_mol_atoms": null, "isochoric_heat_capacity_J_per_K_mol_atoms": null}, "ground_state": {"method": "r²SCAN", "program": "our DFT code", "energy_above_hull_meV_per_atom": 27, "magnetic_order": "none"}, "notes_on_the_results": {"notes": ["There are imaginary modes at 2 of the 4 wavevectors that were calculated. The lowest calculated mode is 56i cm⁻¹ at A. It has 99% of its kinetic energy on F. F moves furthest. So the crystal would distort at 0 K, unless zero-point motion prevents it. Heat can make such a structure stable, which harmonic phonons can't show.", "The sums over the modes don't count as values, since they need every mode to be real. With every imaginary mode, which is 1.8% of all, taken as a real one of the same size, the sums over the zone give a mean frequency of 290 cm⁻¹, a zero-point energy of 54.0 meV per atom, and at 298 K an entropy of 25.9 and a heat capacity of 20.5 J/(K·mol of atoms). The lowest gap in the spectrum runs from 294 to 412 cm⁻¹."]}, "run_times": {"this_property": ["Our DFT code, r²SCAN single point, 58 runs: from 11 s (12 atoms, 4×4×4 k-mesh) to 33 s (24 atoms, 32 k-points) on 4 vCPUs (AMD EPYC), summing to 24 min.", "Our DFT code, r²SCAN DFPT permittivity and Born charges with their ground state (12 atoms, 4×4×4 k-mesh, further k-points of its own for the field's response): 12 s on 16 vCPUs (AMD EPYC).", "phonopy, phonon spectrum and thermal properties from given force constants (12 atoms): 4 s on 4 vCPUs (AMD EPYC).", "phonopy, phonon density of states from given force constants (12 atoms): 2 s on 4 vCPUs (AMD EPYC).", "phonopy, phonon dispersion from given force constants (12 atoms): 2 s on 4 vCPUs (AMD EPYC).", "Together these used 98 vCPU-minutes."]}}